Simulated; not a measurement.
{"formula": "Ba4O3", "space_group": "P-43m", "property": "point defect", "of": {"defect": "O vacancy"}, "method": {"name": "HSE06 supercell at one k-point, with the atoms held where r²SCAN+rVV10 left them after a search in PBEsol, and corrected for its size", "program": "VASP 6.6.1, with our DFT code for the band gap and the permittivities, our DFT code for the step to the valence-band top, and pydefect 0.10.1 for the correction", "known_error": "Seven anion vacancies' levels were 0.5 eV from measured ones on average. Any check of this hybrid's levels against measurement, here or in the notes, used r²SCAN's step from the supercell's highest filled level to the valence-band top. None was repeated with the hybrid's own step, which is used here. That step is calculated in our DFT code, and is taken to be the same in VASP."}, "notes": ["Charges from +2 to −2 were calculated, in a supercell of 56 atoms whose images lie 12.1 Å apart. There, at one mean-value k-point, away from Γ, VASP relaxed eleven defect structures with PBEsol, and then, with r²SCAN+rVV10, the best at each charge that the defect held. A relaxation stops, often at its first step in the second functional, once it is predicted to gain under 4 meV more in the first or 8 meV in the second, and that gain is counted. One that runs out of steps may have up to 50 meV left. The size correction (after Kumagai and Oba) uses a static permittivity of 18.0, from our DFT code's perturbation theory with r²SCAN. That functional gives this crystal a direct gap of only 0.55 eV, so the permittivity is a rough one, from a coarse k-mesh that avoids the points of high symmetry.", "Each charge's spin was chosen at a k-point that splits degenerate levels, and in PBEsol unless another came close there, so a higher one may be the true one."], "caution": "Some of these results are doubtful; see the notes after them.", "values": {"host_band_gap_eV": 0.45, "stable_charges": [0, -1], "transition_levels": [{"charges": "0/-1", "above_valence_band_eV": 0.37, "below_conduction_band_eV": 0.08}]}, "structure": {"cell": {"a": 6.029}, "sites": [["Ba", "4e", 0.2673, 0.2673, 0.2673], ["O", "3c", 0, 0.5, 0.5]], "relaxed_in": "r²SCAN+rVV10", "starting_structure": "a calculated one from the Alexandria database"}, "ground_state": {"method": "r²SCAN+rVV10", "program": "our DFT code", "energy_above_hull_meV_per_atom": 123, "magnetic_order": "none"}, "notes_on_the_results": {"notes": ["VASP then ran HSE06 on four of the defect's structures and on the perfect cell, with the atoms held. Those are the states that were stable in r²SCAN or might become so, and the hybrid hasn't tested any other charge. The valence-band top is the perfect cell's highest level, moved by HSE06's own step from its k-point to the true top, and the gap of 0.5 eV is HSE06's by our DFT code. The step from the perfect cell's highest filled level to the valence-band top is 0.28 eV, by two HSE06 runs in our DFT code on r²SCAN+rVV10's structures: the perfect supercell at its one k-point, and the crystal's own cell on a k-mesh. Having only one k-point shifts that level, usually downwards through the exact exchange, and counting the step from it cancels that error.", "As the Fermi level rises through the gap, the defect's charge goes from 0 to −1. (0/−1) lies 0.37 eV above the valence-band top and 0.08 eV below the conduction-band bottom. No positive state was found to be stable in the gap (though the crossing (+2/0) lies only 0.08 eV inside the valence band).", "Counting from the valence-band top, the study from r²SCAN+rVV10's energies, in the same gap, has (0/−1) at 0.30 eV. That study's figures are by VASP.", "At a charge of 0, with two unpaired electrons and 58% of the atoms' spin on four Ba, its 4 nearest Ba (at first 2.56 Å away) move about 0.2 Å outwards. At a charge of −1, with one unpaired electron and 38% of the atoms' spin on four Ba, its 4 nearest Ba (at first 2.56 Å away) move about 0.25 Å outwards.", "In r²SCAN another spin lay about as low at a charge of 0. The hybrid wasn't run with that spin, so such a charge may be more stable than it seems here.", "The level (0/−1) lies so near the conduction-band bottom that the charge −1 may not be stable.", "The remaining notes are on the crystal's structure and ground state.", "Another structure of this formula, one from Alexandria in space group R-3m, lies 79 meV per atom below the crystal.", "In r²SCAN+rVV10, a gap as narrow as this crystal's is often half the real one, or less."]}, "run_times": {"this_property": ["Our DFT code, r²SCAN single point, 2 runs (7 atoms): 7 s (54 k-points) and 9 s (256 k-points) on 4 vCPUs (AMD EPYC).", "Our DFT code, r²SCAN single point with band energies, 3 runs (7 atoms, 5×5×5 k-mesh): from 8 s (bands at 10 k-points) to 16 s (bands at 28 k-points) on 4 vCPUs (AMD EPYC), summing to 38 s.", "Our DFT code, HSE06 single point with band energies (7 atoms, 5×5×5 k-mesh, bands at 3 k-points): 62 s on 16 vCPUs (Intel Xeon).", "Our DFT code, r²SCAN single point with band energies (7 atoms, 5×5×5 k-mesh, bands at 4 k-points): 5 s on 4 vCPUs (Intel Xeon).", "Our DFT code, r²SCAN DFPT permittivity and Born charges with their ground state (7 atoms, 54 k-points): 60 s on 4 vCPUs (Intel Xeon).", "Our DFT code, r²SCAN DFPT Γ-point phonons with their ground state (7 atoms, 54 k-points): 5.2 min on 4 vCPUs (Intel Xeon).", "pydefect, finite-size charge corrections, 15 runs: 2 to 3 s each on 4 vCPUs (AMD EPYC), summing to 31 s.", "Our DFT code, HSE06 single point of the perfect supercell for the step to the valence-band top (56 atoms, 1 k-point): 69 s on 16 vCPUs (Intel Xeon).", "Our DFT code, HSE06 single point with band edges for the step to the valence-band top (7 atoms, 64 k-points): 52 s on 16 vCPUs (Intel Xeon).", "Its runs, timed or not, include those on the perfect crystal, and the semilocal search for the defect's structures."]}}